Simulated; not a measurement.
{"formula": "C6H8MnN10O2", "space_group": "Aea2", "property": "band gap", "method": {"name": "HSE06, without phonons or spin–orbit coupling", "program": "dft", "known_error": "We have no test on such salts of divalent manganese, and in our tests on ten ionic halides without moments, to which it gave 4 to 6 eV, HSE06 was 1.1 to 2.6 eV narrower than the measured band gap."}, "notes": ["Excitations within a partly filled d shell can absorb light far below this gap.", "Coordinates of k are in the reciprocal axes of the conventional cell.", "The remaining notes are on the crystal's structure and ground state.", "r²SCAN+rVV10 can choose the wrong magnetic order, or give one to a crystal that really has none."], "values": {"band_gap_eV": 4.29, "gap_type": "direct", "valence_top_at": "zone-boundary point k = (0.5, 1, 0)", "conduction_bottom_at": "zone-boundary point k = (0.5, 1, 0)", "least_direct_gap_eV": 4.29}, "structure": {"cell": {"a": 9.486, "b": 12.083, "c": 8.851}, "sites": [["Mn", "4a", 0, 0, 0.0031], ["C", "8b", 0.0085, 0.1379, 0.4937], ["C", "8b", 0.0331, 0.2488, 0.5613], ["C", "8b", 0.2062, 0.3525, 0.7053], ["O", "8b", 0.0447, 0.1713, 0.0331], ["N", "8b", 0.1482, 0.2561, 0.651], ["N", "8b", 0.1672, 0.4555, 0.6681], ["N", "8b", 0.1575, 0.4592, 0.3218], ["N", "8b", 0.1856, 0.3517, 0.3007], ["N", "8b", 0.2439, 0.0215, 0.7441], ["H", "8b", 0.0526, 0.1397, 0.3794], ["H", "8b", 0.0622, 0.0734, 0.5569], ["H", "8b", 0.1039, 0.3786, -0.014], ["H", "8b", 0.1994, 0.1844, 0.6798]], "relaxed_in": "r²SCAN+rVV10", "starting_structure": "a measured one from the Crystallography Open Database"}, "ground_state": {"method": "r²SCAN+rVV10", "program": "dft", "energy_above_hull_meV_per_atom": 203, "band_gap_eV": 2.44, "magnetic_order": "antiferromagnetic"}, "notes_on_the_results": {"notes": ["The valence bands are as high at the zone-boundary point k = (0, 0.5, 0.5), to within 0.01 eV.", "The remaining notes are on the crystal's structure and ground state.", "In rougher runs, whose k-points may differ, another magnetic order has nearly the lowest one's energy, and a gap in r²SCAN+rVV10 that is about 0.3 eV narrower."]}, "run_times": {"this_property": ["HSE06 single point with band energies (54 atoms, 3×3×3 k-mesh, bands at 7 k-points, spin-polarised): 9.2 min on 16 vCPUs (AMD EPYC)."]}}